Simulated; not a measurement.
{"formula": "Na2CuPt2O6", "space_group": "C2/m", "property": "effective masses", "method": {"name": "r²SCAN without spin–orbit coupling or phonons, as the bare bands' conductivity masses, averaged over each edge's carriers at 300 K", "program": "The DFT code and BoltzTraP2 26.3.1"}, "notes": ["A carrier's mass is the harmonic mean over directions.", "The distance to the next band is the least at one k-point, among the states within 0.1 eV of the edge.", "The masses are averaged over magnetic domains.", "The moments are held in their order, which a real crystal may have lost at 300 K. Another order, even of nearly the same energy, can halve or double a heavy mass.", "The remaining notes are on the crystal's structure and ground state.", "r²SCAN can choose the wrong magnetic order, or give one to a crystal that really has none."], "caution": "Some of these results are doubtful; see the notes after them.", "values": {"electron_mass_mₑ": 15, "electron_masses_by_direction_mₑ": {"at 11° from [10−1]": 10, "at 8° from [101]": 16, "along b": 25}, "electron_density_of_states_mass_mₑ": 11, "effective_density_of_conduction_states_at_300_K_per_cm3": 9.5e+20, "distance_to_the_next_conduction_band_of_its_spin_eV": 0.54, "hole_mass_mₑ": 26, "hole_masses_by_direction_mₑ": {"along b": 14, "at 15° from a": 43, "at 15° from the normal to the ab plane": 50}, "hole_density_of_states_mass_mₑ": 18, "effective_density_of_valence_states_at_300_K_per_cm3": 1.9e+21, "distance_to_the_next_valence_band_of_its_spin_eV": 0.46}, "structure": {"cell": {"a": 5.243, "b": 9.478, "c": 5.566, "beta": 107.41}, "sites": [["Na", "4g", 0, 0.1598, 0], ["Cu", "2c", 0, 0, 0.5], ["Pt", "4h", 0, 0.3349, 0.5], ["O", "4i", 0.2649, 0, 0.3169], ["O", "8j", 0.2313, 0.1793, 0.6969]], "relaxed_in": "r²SCAN", "starting_structure": "a calculated one from the Alexandria database"}, "ground_state": {"method": "r²SCAN", "program": "dft", "energy_above_hull_meV_per_atom": 0, "magnetic_order": "antiferromagnetic"}, "notes_on_the_results": {"notes": ["The gap of these bands, 1.04 eV, is well under HSE06's, 3.43, but HSE06 can overstate the gaps of such compounds, so either may be the nearer.", "The magnetic cell is twice as large as the crystal's primitive cell. That folds the bands, so the next band can be the same one, brought from another wavevector.", "The remaining notes are on the crystal's structure and ground state.", "Without a U, the gap in r²SCAN of a compound with moments on an open d shell can be several times too narrow."], "on_the_method": {"known_error": "We have no test on magnets or on bands as narrow as its electrons' and holes', whose masses depend strongly on the functional, and whose real carriers often hop as small polarons."}}, "run_times": {"this_property": ["r²SCAN single point with band energies, 5 runs (22 atoms, 144 k-points, spin-polarised): from 12 s (bands at 2 k-points) to 47 s (bands at 320 k-points) on 16 vCPUs (AMD EPYC), summing to 2.7 min.", "BoltzTraP2, band interpolation and Boltzmann transport (22 atoms, 6 bands, 337 irreducible k-points): 3 s on 4 vCPUs (Intel Xeon).", "Together these used 43 vCPU-minutes."]}}